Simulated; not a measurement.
{"formula": "NiAl3", "space_group": "Cmcm", "property": "optical response and colour of a metal", "method": {"name": "r²SCAN", "program": "dft", "known_error": "In our tests on 21 metals, its reflectance near 633 nm missed the measured one by 4 percentage points in the median, but by 19 to 28 in copper, TiN and AuAl₂, and in an earlier test by 38 in VN."}, "notes": ["The spectrum is that of independent particles, without local fields or spin–orbit coupling. The free electrons' damping isn't calculated, but taken as 0.1 eV. The transitions between bands are smeared by 0.1 eV, and their lifetimes, which would smooth peaks and dips, are left out.", "A reflectance is a flat surface's at normal incidence, and the colour is that of its mirror reflection in daylight. They and ε are means over polarisations. The film is free-standing and has that mean ε, and the sunlight is AM1.5G. The sphere is far smaller than the wavelength, and a value for a range is a mean over photon energy. The dip is the lowest clear local minimum from 390 to 750 nm, and its place is only rough.", "The lowest plasmon is taken as the first energy at which ε₁ rises through zero with an ε₂ under 2, or under 5 if that zero is sharp. The strongest peak of energy loss can lie far higher. Over 8 eV ε₁ often grazes zero, so the plasmon can be many eV wide, and another zero could have counted. Its energy hasn't been tested against measurement."], "caution": "The crystal's structure or ground state is in some doubt; see the notes after the results.", "values": {"unscreened_plasma_energy_of_free_electrons_eV": 5.83, "least_unscreened_plasma_energy_over_polarisations_eV": 5.01, "polarisation_of_plasmon_and_onset": "along a", "lowest_plasmon_eV": 17.45, "interband_onset_eV": null, "reflectance_percent": {"450 nm": 62, "550 nm": 60, "633 nm": 65, "650 nm": 66}, "permittivity_at_633_nm": {"ε1": -9.0, "ε2": 25}, "dip_in_reflectance": {"wavelength_nm": 510, "reflectance_percent": 58}, "interband_ε2": {"0.5 eV": 56, "0.75 eV": 56, "1 eV": 40, "1.25 eV": 49, "1.5 eV": 37, "2 eV": 24, "3 eV": 20, "5 eV": 7.3}, "plasmonic_quality_−ε1/ε2_at_633_nm": 0.36, "colour_CIELAB": {"L*": 82, "a*": 4, "b*": -1, "C*": 4}, "sunlight_absorbed_by_an_opaque_piece_percent": 33, "daylight_through_a_10_nm_film_percent": 18, "width_of_hyperbolic_range_eV": 0.0, "absorption_of_a_small_sphere_in_water_um2_per_um3": {"400 to 700 nm": 11, "700 to 1350 nm": 3.4}, "mean_interband_ε2_from_800_to_2500_nm": 47}, "structure": {"cell": {"a": 3.638, "b": 8.557, "c": 7.417}, "sites": [["Ni", "4c", 0, 0.229, 0.25], ["Al", "4c", 0, 0.9395, 0.25], ["Al", "8f", 0, 0.3543, 0.5537]], "relaxed_in": "r²SCAN", "starting_structure": "a calculated one from the Alexandria database"}, "ground_state": {"method": "r²SCAN", "program": "dft", "energy_above_hull_meV_per_atom": 47, "magnetic_order": "none"}, "notes_on_the_results": {"notes": ["The free electrons' plasma energy is 5.83 eV (6.2 along a, 5.0 along b and 6.2 along c). The plasmon is given for light polarised along a, where the crystal conducts best. With the transitions between bands, the lowest plasmon lies at 17.45 eV, where that polarisation's ε₁ rises through zero and ε₂, with the free electrons' part, is 0.28.", "Up to 8 eV, the mean ε₂ of the transitions between bands has a local peak of 61 at 0.6 eV. For light polarised along a, the ε₂ of the transitions between bands is already over 1 at 0.3 eV, the lowest energy that is looked at, so no onset is given. A clear window, in which it stays under 1 just above the plasmon, is looked for only where the plasmon lies under 5 eV.", "At 633 nm, depending on the polarisation, it reflects 68% along a, 66% along b and 61% along c, a contrast of 7 points.", "The absorption of a small sphere of it in water has no strong, clear peak between 0.5 and 5 eV, but rises to 56 μm² per μm³ by 5 eV. The sphere's plasmon needs ε₁ near −3.5 and a small ε₂.", "From 2.35 eV to 2.67 eV, ε₁ is negative for one polarisation and positive for another, and that is the widest of several such stretches. But to count as hyperbolic it has to be larger in size than ε₂ in both, and no such range is 0.05 eV wide. Within that stretch it comes nearest at 2.60 eV, where ε is −5.5 + 21i along a, −3.6 + 25i along b and 1.9 + 28i along c.", "The remaining notes are on the crystal's structure and ground state.", "The crystal lies 47 meV per atom above another structure of this formula, one from the Materials Project in space group Pnma."]}, "run_times": {"this_property": ["r²SCAN single point with independent-particle optics (8 atoms, 576 k-points, 144-point k-mesh for the optics, 74 bands, k·p interpolation between the k-points): 54 s on 4 vCPUs (AMD EPYC)."]}}